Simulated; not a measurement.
{"material": "amorphous SiO₂/largely crystalline HfO₂ with an oxide layer of 75% Lu and 25% W", "family": "dipole layers between amorphous silica and largely crystalline hafnia", "design": {"dopant": "W", "codopant": "Lu", "share": 75}, "added_cations_1e14_per_cm2": {"Lu": 5.44, "W": 1.81}, "method": "Learned potentials made this structure. NEP89 quenched the two films, and PET-MAD relaxed them, and then, with every mass set to 25 u, melted the middle of the stack at 5000 K, held it at 3200 K for 4.5 ps, cooled it to 1400 K in 9 ps and then to 100 K, and relaxed it. r²SCAN at 500 eV (PAW, Γ point, dipole correction) then relaxed it for up to 12 steps, towards 0.12 eV/Å. Atoms tagged 0 stayed where the potentials put them, and those tagged 2 moved as one body. The undoped stacks' and crystalline oxides' values were calculated beforehand in the DFT code, with the same PAW files. A threshold shift is the vacuum step of a blank, which is the same stack with a layer of HfO₂, less this stack's.", "check_against_measurements": "This method missed its check: for six elements, differences between mean shifts were 0.32 V off, where 0.25 was allowed and predicting no change gives 0.44. That supports a large change's direction, and not its size. The other quantities are unchecked. No measured shift was compared for Lu. No measured shift was compared for W.", "limits": "There is no silicon channel, gate metal or fixed charge, and the layer was put at the interface by hand. The potentials have no explicit long-range electrostatics. PET-MAD's energies favour large dipoles more than r²SCAN's do, so it probably exaggerates differences between layers. The slab's free faces can set its gap. The melt's height is fixed by an assumed volume for each oxide, which the added thickness mostly repeats.", "note": "This is one small glass. Its step scatters from glass to glass by 0.6 to 1.2 V, depending on the layer, so only the mean of many is a prediction. A state's shares are as the DFT code divides it among the atoms, and another division would give other shares.", "zero_of_the_shifts": "The blank only adds HfO₂ to HfO₂, which should shift nothing, yet its vacuum step lies 0.26 ± 0.05 V from that of the stack with no layer, for an unknown cause. So the zero of these shifts is unsure by about that much, and those from the blank were mostly more negative than the measured ones. This layer's mean shift is negative from the blank and positive from the stack with no layer, so the calculation doesn't show which way it moves a threshold.", "threshold_shift_of_all_cells_V": {"mean": -0.104, "standard_error": 0.07, "cells": 127, "mean_from_the_stack_with_no_layer": 0.164}, "r2SCAN": {"vacuum_step_hafnia_less_silica_eV": -1.093, "slab_gap_eV": 3.49, "highest_filled_state_shares": {"Si": 0.03, "O": 0.92, "Hf": 0.0, "W": 0.0, "Lu": 0.04}, "lowest_empty_state_shares": {"Si": 0.0, "O": 0.39, "Hf": 0.05, "W": 0.53, "Lu": 0.04}, "threshold_shift_V": -0.82, "largest_force_left_eV_per_angstrom": 0.107, "dopants": {"Lu": {"effective_coordination_number": 5.17, "oxygen_bond_angstrom": 2.224, "share_of_its_oxygens_on_Si": 0.36, "share_of_its_oxygens_on_Hf": 0.43}, "W": {"effective_coordination_number": 4.78, "oxygen_bond_angstrom": 1.865, "share_of_its_oxygens_on_Si": 0.0, "share_of_its_oxygens_on_Hf": 0.5}}, "Si_O_Si_bridges": 42, "oxygens_on_one_Si": 12, "O_O_bonds": 0}, "structure_from_the_learned_potentials": {"cell_angstrom": [10.5, 10.5, 30.0], "elements": "Si Si O O O O Si Si O Si Si Si O O Si O O O O O Si Si Si O Si Si O O Si Si O Si O O O O O Si Si O O O O O O O O O O O Si O Si O O O Si O O O Si O O O O O O O O Si Si O O O O O O O O Hf Hf O Hf Hf O O Hf O O Hf Hf O O O Hf O O O O O O O Hf O O Hf Hf Hf Hf O O Hf Hf O O O Hf Hf O O O O O O Hf O O Hf Hf O O O O Hf O O Hf O O O Hf O Hf O O O W Lu Lu O O W O O Lu O O O O Lu O O Lu O Lu O O", "tags": "01010001011101111101010101100000111011110001101110110101101000011001101012222211222222211221121212121111111222211221222111212212121221111122111111111111111111111111111", "positions_angstrom": [[0.085, 1.847, 6.546], [1.03, 8.123, 9.556], [5.733, 1.923, 9.209], [9.279, 2.828, 12.534], [9.48, 2.924, 5.915], [9.494, 8.159, 6.486], [8.336, 3.964, 6.542], [0.274, 10.217, 13.583], [6.788, 7.422, 6.257], [3.007, 3.002, 11.609], [6.896, 1.999, 10.389], [3.298, 0.36, 13.069], [6.843, 3.628, 5.968], [2.564, 7.615, 14.995], [3.257, 8.39, 11.28], [1.405, 2.784, 11.634], [7.904, 5.532, 10.21], [9.188, 6.749, 13.872], [8.656, 5.58, 6.438], [7.785, 1.555, 14.253], [0.212, 9.227, 6.838], [10.5, 3.578, 11.645], [4.4, 2.756, 8.814], [5.315, 5.692, 11.297], [8.275, 7.118, 6.918], [8.66, 6.963, 10.037], [1.737, 8.848, 10.836], [4.267, 8.167, 5.475], [3.259, 9.254, 6.225], [3.869, 7.798, 8.594], [1.657, 8.867, 6.114], [5.261, 3.991, 6.228], [3.733, 1.708, 12.252], [7.435, 5.489, 12.736], [3.044, 6.937, 12.055], [4.216, 2.88, 5.604], [3.792, 9.531, 12.262], [8.393, 1.354, 12.809], [7.945, 9.644, 18.057], [3.571, 3.234, 10.102], [1.594, 2.156, 5.997], [10.28, 0.24, 6.35], [2.362, 7.375, 9.022], [4.395, 8.176, 10.098], [5.424, 4.25, 17.347], [8.092, 7.309, 8.539], [8.312, 1.665, 9.656], [1.703, 0.452, 13.222], [6.671, 3.476, 11.033], [3.715, 9.208, 7.796], [6.804, 5.043, 11.286], [8.234, 7.708, 11.434], [5.203, 6.975, 6.154], [6.762, 7.978, 13.699], [8.313, 3.641, 8.123], [7.144, 1.122, 11.743], [7.903, 7.158, 12.972], [0.012, 2.103, 8.148], [10.297, 7.125, 9.946], [4.516, 6.73, 7.594], [3.172, 1.799, 6.274], [5.078, 5.465, 5.529], [3.427, 1.845, 7.885], [0.062, 5.016, 12.334], [10.008, 3.663, 10.124], [3.462, 0.288, 5.718], [4.916, 3.97, 7.841], [3.311, 4.36, 12.429], [4.064, 0.234, 14.486], [9.313, 2.744, 9.016], [4.156, 5.743, 12.462], [0.502, 9.185, 8.456], [0.635, 0.978, 18.62], [4.354, 4.325, 22.712], [1.877, 2.569, 24.47], [4.686, 6.074, 24.524], [9.936, 2.567, 24.524], [1.878, 6.072, 24.471], [2.784, 7.978, 18.898], [9.239, 6.263, 18.991], [3.243, 9.571, 22.997], [7.126, 9.573, 24.468], [5.831, 7.82, 24.098], [0.58, 4.317, 24.099], [4.354, 0.822, 22.713], [1.826, 7.822, 22.511], [0.579, 7.818, 24.098], [3.764, 6.522, 17.049], [0.53, 9.658, 20.464], [0.582, 0.818, 24.1], [8.494, 9.57, 22.997], [5.504, 1.488, 16.967], [5.007, 4.546, 19.869], [9.606, 0.819, 22.712], [3.959, 0.434, 16.434], [7.076, 7.818, 22.511], [9.548, 0.238, 12.613], [1.877, 9.57, 24.47], [3.042, 9.579, 20.882], [7.128, 6.073, 24.471], [9.11, 5.518, 17.128], [5.616, 9.647, 20.948], [6.882, 3.972, 20.178], [0.504, 4.995, 14.958], [0.374, 6.442, 20.151], [1.508, 8.023, 20.517], [1.464, 4.253, 20.409], [3.243, 6.074, 22.997], [5.829, 0.82, 24.099], [4.685, 9.571, 24.524], [7.124, 2.57, 24.469], [4.399, 9.315, 19.308], [0.849, 1.0, 16.63], [9.937, 6.068, 24.522], [1.826, 4.321, 22.514], [7.246, 5.586, 18.835], [8.493, 2.568, 22.998], [8.494, 6.069, 22.997], [4.683, 2.574, 24.525], [2.931, 2.643, 20.684], [5.815, 2.182, 19.978], [1.962, 9.691, 16.747], [9.604, 4.316, 22.713], [7.752, 3.238, 18.338], [3.244, 2.573, 22.997], [7.076, 0.82, 22.513], [6.658, 6.427, 16.25], [5.828, 4.322, 24.1], [9.588, 2.335, 19.075], [7.074, 4.322, 22.514], [8.18, 6.242, 20.855], [1.826, 0.823, 22.512], [9.605, 7.82, 22.71], [7.018, 8.005, 20.457], [8.231, 9.534, 20.956], [2.856, 6.023, 20.817], [6.985, 0.624, 20.451], [2.563, 1.94, 16.506], [4.355, 7.823, 22.71], [9.936, 9.568, 24.524], [1.761, 0.792, 20.325], [10.249, 4.321, 19.129], [3.908, 5.985, 19.057], [5.265, 7.391, 19.615], [8.49, 8.192, 18.68], [7.984, 9.989, 16.531], [7.068, 4.884, 17.025], [0.602, 4.617, 16.974], [0.919, 6.669, 13.581], [1.01, 6.906, 17.224], [10.054, 2.576, 16.959], [2.459, 7.856, 16.752], [0.449, 2.444, 20.628], [10.421, 0.305, 15.058], [4.199, 2.741, 18.692], [8.424, 0.576, 18.808], [6.462, 9.652, 18.772], [0.48, 8.657, 13.458], [4.382, 8.978, 16.94], [5.289, 7.563, 15.124], [8.252, 2.468, 20.818], [2.46, 4.414, 18.607], [7.563, 1.622, 16.296], [7.694, 3.845, 15.643], [9.1, 4.598, 14.093], [4.644, 6.029, 13.931], [3.491, 0.6, 18.791]]}, "structure_after_r2SCAN": {"cell_angstrom": [10.5, 10.5, 30.0], "elements": "Si Si O O O O Si Si O Si Si Si O O Si O O O O O Si Si Si O Si Si O O Si Si O Si O O O O O Si Si O O O O O O O O O O O Si O Si O O O Si O O O Si O O O O O O O O Si Si O O O O O O O O Hf Hf O Hf Hf O O Hf O O Hf Hf O O O Hf O O O O O O O Hf O O Hf Hf Hf Hf O O Hf Hf O O O Hf Hf O O O O O O Hf O O Hf Hf O O O O Hf O O Hf O O O Hf O Hf O O O W Lu Lu O O W O O Lu O O O O Lu O O Lu O Lu O O", "tags": "01010001011101111101010101100000111011110001101110110101101000011001101012222211222222211221121212121111111222211221222111212212121221111122111111111111111111111111111", "positions_angstrom": [[0.085, 1.847, 6.546], [1.044, 8.136, 9.562], [5.733, 1.923, 9.209], [9.343, 2.881, 12.484], [9.48, 2.924, 5.915], [9.494, 8.159, 6.486], [8.336, 3.964, 6.542], [0.35, 10.289, 13.483], [6.788, 7.422, 6.257], [3.06, 3.045, 11.592], [6.892, 2.02, 10.402], [3.359, 0.398, 12.994], [6.843, 3.628, 5.968], [2.638, 7.75, 15.005], [3.299, 8.407, 11.277], [1.461, 2.835, 11.608], [7.938, 5.534, 10.211], [9.242, 6.775, 13.833], [8.656, 5.58, 6.438], [7.918, 1.724, 14.264], [0.212, 9.227, 6.838], [10.56, 3.629, 11.593], [4.4, 2.756, 8.814], [5.356, 5.741, 11.309], [8.275, 7.118, 6.918], [8.68, 6.969, 10.028], [1.776, 8.855, 10.834], [4.267, 8.167, 5.475], [3.259, 9.254, 6.225], [3.869, 7.798, 8.594], [1.657, 8.867, 6.114], [5.261, 3.991, 6.228], [3.817, 1.743, 12.183], [7.481, 5.506, 12.732], [3.09, 6.962, 12.07], [4.216, 2.88, 5.604], [3.883, 9.547, 12.237], [8.448, 1.431, 12.799], [8.258, 9.832, 18.04], [3.59, 3.298, 10.08], [1.594, 2.156, 5.997], [10.28, 0.24, 6.35], [2.362, 7.375, 9.022], [4.416, 8.168, 10.086], [5.616, 4.563, 17.457], [8.092, 7.309, 8.539], [8.314, 1.68, 9.675], [1.759, 0.461, 12.983], [6.661, 3.502, 11.025], [3.715, 9.208, 7.796], [6.833, 5.063, 11.285], [8.244, 7.726, 11.412], [5.203, 6.975, 6.154], [6.809, 8.004, 13.681], [8.313, 3.641, 8.123], [7.164, 1.178, 11.779], [7.945, 7.18, 12.955], [0.012, 2.103, 8.148], [10.315, 7.134, 9.943], [4.516, 6.73, 7.594], [3.172, 1.799, 6.274], [5.078, 5.465, 5.529], [3.427, 1.845, 7.885], [0.129, 5.063, 12.283], [10.04, 3.688, 10.083], [3.462, 0.288, 5.718], [4.916, 3.97, 7.841], [3.38, 4.38, 12.443], [4.044, 0.325, 14.455], [9.313, 2.744, 9.016], [4.207, 5.77, 12.481], [0.502, 9.185, 8.456], [0.838, 1.181, 18.609], [4.64, 4.493, 22.666], [2.163, 2.738, 24.423], [4.972, 6.242, 24.477], [10.222, 2.735, 24.478], [2.163, 6.24, 24.424], [3.038, 8.107, 18.845], [9.548, 6.431, 18.958], [3.529, 9.739, 22.95], [7.412, 9.741, 24.422], [6.117, 7.988, 24.052], [0.866, 4.485, 24.053], [4.64, 0.99, 22.666], [2.112, 7.99, 22.465], [0.865, 7.986, 24.052], [3.959, 6.703, 16.967], [0.816, 9.802, 20.404], [0.868, 0.986, 24.053], [8.78, 9.738, 22.95], [5.613, 1.694, 16.898], [5.283, 4.738, 19.944], [9.892, 0.987, 22.665], [4.039, 0.638, 16.403], [7.362, 7.986, 22.465], [9.568, 0.288, 12.575], [2.163, 9.738, 24.423], [3.322, 9.734, 20.822], [7.414, 6.241, 24.425], [9.284, 5.631, 17.1], [5.88, 9.805, 20.866], [7.15, 4.176, 20.176], [0.585, 5.078, 14.922], [0.659, 6.564, 20.181], [1.792, 8.164, 20.481], [1.744, 4.443, 20.366], [3.528, 6.242, 22.951], [6.115, 0.989, 24.053], [4.971, 9.739, 24.477], [7.41, 2.738, 24.422], [4.647, 9.473, 19.229], [0.912, 1.093, 16.587], [10.223, 6.236, 24.475], [2.112, 4.489, 22.467], [7.518, 5.816, 18.85], [8.779, 2.736, 22.951], [8.779, 6.237, 22.95], [4.969, 2.742, 24.478], [3.214, 2.803, 20.656], [6.092, 2.358, 19.974], [2.05, 9.811, 16.786], [9.89, 4.485, 22.666], [7.966, 3.438, 18.332], [3.529, 2.741, 22.95], [7.362, 0.988, 22.466], [6.83, 6.669, 16.265], [6.114, 4.49, 24.054], [9.82, 2.529, 19.08], [7.359, 4.49, 22.467], [8.508, 6.419, 20.825], [2.112, 0.991, 22.465], [9.89, 7.988, 22.663], [7.29, 8.161, 20.391], [8.49, 9.69, 20.91], [3.162, 6.194, 20.758], [7.232, 0.783, 20.422], [2.579, 2.066, 16.39], [4.641, 7.991, 22.664], [10.222, 9.736, 24.477], [2.007, 0.959, 20.272], [10.537, 4.496, 19.048], [4.222, 6.12, 18.981], [5.522, 7.574, 19.526], [8.807, 8.371, 18.636], [8.392, 10.257, 16.533], [7.292, 5.142, 17.035], [0.823, 4.666, 16.907], [0.966, 6.734, 13.544], [1.175, 7.0, 17.29], [10.159, 2.703, 16.902], [2.588, 7.999, 16.765], [0.723, 2.644, 20.604], [10.617, 0.462, 14.933], [4.481, 2.91, 18.726], [8.66, 0.77, 18.826], [6.743, 9.795, 18.687], [0.52, 8.721, 13.437], [4.501, 9.18, 16.909], [5.321, 7.645, 15.115], [8.529, 2.657, 20.793], [2.754, 4.557, 18.57], [7.733, 1.854, 16.33], [7.759, 4.028, 15.644], [9.176, 4.612, 14.048], [4.702, 6.068, 13.946], [3.692, 0.776, 18.722]]}, "run_times": ["melt and quench of 2 cells with the learned potential PET-MAD, 64 runs (167 atoms): 3,317 to 6,830 s each on 4 vCPUs (AMD EPYC).", "r²SCAN relaxation, 128 runs (167 atoms): 148 to 882 s each on 16 vCPUs (AMD EPYC, Intel Xeon).", "HSE06 single point, 4 runs (167 atoms): 535 to 853 s each on 16 vCPUs (AMD EPYC, Intel Xeon)."]}